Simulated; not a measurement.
{"fragment": "CHOH", "formula": "CH2O", "covered_by": "Cl*, 6 in the cell, or 5.9 a nm²", "face": "Ru(0001)", "about": "Part of a network of reactions for the thermal atomic layer deposition of Ru on itself. The slab was cut from the crystal at rev-vdW-DF2's lattice (a = 2.711, c = 4.276 Å), and is 6.4 Å thick, with its lowest 50% of atoms held. In rev-vdW-DF2's tests of this slab with Cl, CO and an adatom, a finer k-mesh than the energies' moved an energy of adsorption by up to 0.01 eV (0.5%), a wider cell (where the site was the same) by 0.01 eV (0.6%), and more held layers by 0.07 eV (3.3%), where the percentages are of those energies' mean size.", "method": "Plane-wave PAW DFT in our DFT code. rev-vdW-DF2 made the structures and vibrations, from starts that learned potentials proposed, and r²SCAN+rVV10, optB88-vdW and RPBE are single points on those structures. optB88-vdW is close kin to rev-vdW-DF2, so their agreement shows little. RPBE has no dispersion, so it binds large fragments too weakly, to the slab and to each other. A star marks what is adsorbed. Energies are electronic, with no zero-point energy unless they say so. PET-MAD ran with D3 dispersion. The slab is Ru64, with its lowest 32 atoms held, in a cell of 1.02 nm² by 22.5 Å, with a dipole correction. Its k-mesh is 2×2 shifted for structures and 3×3 shifted for energies, which are extrapolated from a Gaussian smearing of 0.2 eV. Each energy had a search for lower electronic states. rev-vdW-DF2's also tested for a magnet, and the other methods have spin only where it found one. In a bond or a structure the slab's atoms are marked (s) and the layer's (l), and z is from the slab's highest atom under the layer alone. Atoms count as bonded within 1.22 times the sum of their covalent radii plus 0.1 Å, and hollows of different stacking aren't told apart. Wavenumbers are with the slab held still, so by the reduced mass the stretch of a bond to one of its atoms is too low, by up to about half where that atom is much the lighter. The layer is held still too, so the stretch of a heavy atom's bond to one of its light atoms can be several times too low. The layer's copies are spectators, and whatever the equation names is added to them. Every structure has that same count, which stay whole on the slab but are arranged anew, and its energy is taken against the layer alone, as its own search arranged it, which needn't be the lowest way. What is added can squeeze the spectators into the rest of a small cell, which can cost more than on a wide face at this coverage. Only a metal atom that is added, bare or in a complex, may bond to spectators, and not if one of its ligands is their like. Any other bond to one counts as another species, and so as another step. Whether such a layer would form, or last at a process's temperature, isn't tested here.", "the_layer_alone_in_rev-vdW-DF2": {"copies_by_their_bonds": {"Cl to 3 Ru": 4, "Cl to 2 Ru": 2}}, "known_errors": ["Against 9 binding energies of H, O and small molecules on Ru, Rh and Ir, derived from measurements, the mean absolute error was 0.33 eV (29% of the mean size) in rev-vdW-DF2, 0.49 (43%) in r²SCAN+rVV10, 0.33 (29%) in optB88-vdW and 0.29 (25%) in RPBE. In rev-vdW-DF2, all of them were too strong. RPBE's error is mostly that of NH₃ and two alkanes, which it binds too weakly or not at all. In rev-vdW-DF2, 7 differences between them of over 0.2 eV (0.61 on average) were 25% off, and 100% had the right sign. So rev-vdW-DF2 missed our pass mark (0.2 eV and 25%, with differences under 50% off and 85% right in sign). Trends between faces are barely tested. No measured case had a halogen, a precursor or a large ligand, or was on Mo or a compound.", "That check is of clean faces. Among spectators only two values were checked, water's binding among O on Ru and CO's barrier to burning among O on Rh (with 0.44 of a layer, against the measured 0.5), and the mean absolute error was 0.18 eV (20% of the mean size) in rev-vdW-DF2, 0.33 (37%) in r²SCAN+rVV10, 0.18 (21%) in optB88-vdW and 0.27 (30%) in RPBE. These are too few for a pass.", "A lower arrangement may exist. A fragment that is no step's reactant has seldom had such a start.", "Of 161 random states and tops on covered faces, a search twice as long from another seed found one lower by over 0.1 eV for 29 (18%), by 1.12 eV at most, and only a higher one for 25. It found one for 1 of the 2 that had none.", "In 14 random cases with no spin in the narrower cells, VASP's r²SCAN+rVV10 gave the saddles' heights over their two ends within 0.008 eV of this program's on average (1.0% of their mean size), and 0.04 eV at worst."], "search": "The learned potential PET-MAD relaxed 72 starts, and then 32 changes to the lowest. Some were set aside, as it broke up (2 starts). Another learned potential relaxed the lowest again. DFT relaxed 5 of the proposed structures.", "reaction": "CH4(g) + H2O(g) → CHOH* + 2 H2(g)", "its_energy_eV": {"covered": {"rev-vdW-DF2": 1.42, "r²SCAN+rVV10": 1.48, "optB88-vdW": 1.38, "RPBE": 2.33, "range": "0.95 eV, 57% of their mean size (0.10 eV without RPBE)", "signs": "agree"}, "clean": {"rev-vdW-DF2": 1.15, "r²SCAN+rVV10": 1.19, "optB88-vdW": 1.17, "RPBE": 1.98}}, "rise_from_the_clean_face_eV": {"rev-vdW-DF2": 0.28, "r²SCAN+rVV10": 0.29, "optB88-vdW": 0.21, "RPBE": 0.35, "range": "0.14 eV, 50% of their mean size (0.08 eV without RPBE)", "signs": "agree"}, "in_rev-vdW-DF2": {"bonded": "C to 2 Ru; O to 1 Ru", "bonded_on_the_clean_face": "C to 2 Ru; O to 1 Ru", "bonds_to_the_slab_Å": {"C1–Ru(s)": [2.04, 2.06], "O3–Ru(s)": [2.19]}, "own_bonds_Å": {"C1–H2": 1.1, "C1–O3": 1.46, "O3–H4": 0.98}, "bader_charge_e": -0.3, "bader_charges_e": {"C1": 0.09, "H2": 0.06, "O3": -1.02, "H4": 0.57}, "work_function_eV": {"the_layer_alone": 5.26, "with_it": 4.99}, "wavenumbers_cm-1": "188 192 346 481 537 574 795 832 1092 1237 2933 3485", "to_the_nearest_spectators_Å": ["H4–Cl(l) 2.82", "C1–Cl(l) 3.03", "C1–Cl(l) 3.11"], "structure_Å": "C1 0.00 0.00 1.62; H2 0.01 -0.66 2.51; O3 -0.03 1.38 2.08; H4 0.80 1.59 2.58; Ru(s) -1.35 -0.43 0.16; Ru(s) 1.41 -0.39 0.17; Ru(s) 0.02 1.96 -0.03; Cl(l) 2.76 3.52 1.94; Cl(l) 2.96 -0.42 2.10; Cl(l) -2.80 -1.33 1.94"}, "doubts": ["Some of these results are doubtful; see the notes after them."], "notes_on_the_results": {"doubts": ["In rev-vdW-DF2 2 of 5 starts of CHOH* didn't stay as they were. The lowest of those became COH* + H*, 0.74 eV below the given state, which may be short-lived.", "In rev-vdW-DF2 1 of 4 starts of CHOH* on the clean face didn't stay as they were. The lowest of those became COH* + H*, 0.90 eV below the given state, which may be short-lived."]}, "run_times": ["a search for a fragment's layers with the learned potential PET-MAD (77 atoms): 969 s on 16 vCPUs (AMD EPYC).", "anneals by molecular dynamics, and relaxations with a learned potential, and not DFT (70 atoms): 92 s on one shared H100.", "relaxations with a learned potential, and not DFT, 2 runs (70 to 74 atoms): 1 to 2 s each on one shared H100.", "rev-vdW-DF2 relaxation of a slab in our DFT code, 9 runs (70 to 74 atoms): 33 to 334 s each on 16 vCPUs (AMD EPYC, Intel Xeon).", "rev-vdW-DF2 single point on a slab in our DFT code, with a search for lower electronic states, 4 runs (70 to 74 atoms): 41 to 303 s each on 16 vCPUs (AMD EPYC, Intel Xeon).", "a search for a fragment's poses with the learned potential PET-MAD (68 atoms): 105 s on 16 vCPUs (AMD EPYC).", "a search for a fragment's poses among spectators with the learned potential PET-MAD (74 atoms): 280 s on 16 vCPUs (AMD EPYC).", "r²SCAN+rVV10 single point on a slab in our DFT code, with a search for lower electronic states, 2 runs (70 to 74 atoms): 143 to 159 s each on 16 vCPUs (AMD EPYC, Intel Xeon).", "optB88-vdW single point on a slab in our DFT code, with a search for lower electronic states, 2 runs (70 to 74 atoms): 43 to 62 s each on 16 vCPUs (AMD EPYC).", "RPBE single point on a slab in our DFT code, with a search for lower electronic states, 2 runs (70 to 74 atoms): 26 to 111 s each on 16 vCPUs (AMD EPYC, Intel Xeon).", "rev-vdW-DF2 force constants of an adsorbate by finite differences in our DFT code (74 atoms): 333 s on 16 vCPUs (AMD EPYC)."]}